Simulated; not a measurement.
{"material": "amorphous SiO₂/largely crystalline HfO₂ with an oxide layer of 75% Nb and 25% Al", "family": "dipole layers between amorphous silica and largely crystalline hafnia", "design": {"dopant": "Nb", "codopant": "Al", "share": 25}, "added_cations_1e14_per_cm2": {"Al": 1.81, "Nb": 5.44}, "method": "Learned potentials made this structure. NEP89 quenched the two films, and PET-MAD relaxed them, and then, with every mass set to 25 u, melted the middle of the stack at 5000 K, held it at 3200 K for 4.5 ps, cooled it to 1400 K in 9 ps and then to 100 K, and relaxed it. r²SCAN at 500 eV (PAW, Γ point, dipole correction) then relaxed it for up to 12 steps, towards 0.12 eV/Å. Atoms tagged 0 stayed where the potentials put them, and those tagged 2 moved as one body. The undoped stacks' and crystalline oxides' values were calculated beforehand in the DFT code, with the same PAW files. A threshold shift is the vacuum step of a blank, which is the same stack with a layer of HfO₂, less this stack's.", "check_against_measurements": "This method missed its check: for six elements, differences between mean shifts were 0.32 V off, where 0.25 was allowed and predicting no change gives 0.44. That supports a large change's direction, and not its size. The other quantities are unchecked. Measured with Al alone, in other stacks: +40 mV for each 10¹⁴/cm² (Suarez-Segovia et al., IEEE Electron Device Letters), and +0.12 V for 0.56 nm of its oxide (Zheng et al., IEEE Transactions on Electron Devices, 2022). No measured shift was compared for Nb.", "limits": "There is no silicon channel, gate metal or fixed charge, and the layer was put at the interface by hand. The potentials have no explicit long-range electrostatics. PET-MAD's energies favour large dipoles more than r²SCAN's do, so it probably exaggerates differences between layers. The slab's free faces can set its gap. The melt's height is fixed by an assumed volume for each oxide, which the added thickness mostly repeats.", "note": "This is one small glass. Its step scatters from glass to glass by 0.6 to 1.2 V, depending on the layer, so only the mean of many is a prediction. A state's shares are as the DFT code divides it among the atoms, and another division would give other shares.", "zero_of_the_shifts": "The blank only adds HfO₂ to HfO₂, which should shift nothing, yet its vacuum step lies 0.26 ± 0.05 V from that of the stack with no layer, for an unknown cause. So the zero of these shifts is unsure by about that much, and those from the blank were mostly more negative than the measured ones. This layer's mean shift is negative from the blank and positive from the stack with no layer, so the calculation doesn't show which way it moves a threshold.", "threshold_shift_of_all_cells_V": {"mean": -0.023, "standard_error": 0.067, "cells": 127, "mean_from_the_stack_with_no_layer": 0.238}, "r2SCAN": {"vacuum_step_hafnia_less_silica_eV": -1.748, "slab_gap_eV": 3.497, "highest_filled_state_shares": {"O": 0.95, "Si": 0.0, "Hf": 0.04, "Al": 0.01, "Nb": 0.01}, "lowest_empty_state_shares": {"O": 0.3, "Si": 0.01, "Hf": 0.06, "Al": 0.01, "Nb": 0.62}, "threshold_shift_V": -0.18, "largest_force_left_eV_per_angstrom": 0.114, "dopants": {"Al": {"effective_coordination_number": 4.75, "oxygen_bond_angstrom": 1.846, "share_of_its_oxygens_on_Si": 0.2, "share_of_its_oxygens_on_Hf": 0.7}, "Nb": {"effective_coordination_number": 4.71, "oxygen_bond_angstrom": 1.925, "share_of_its_oxygens_on_Si": 0.19, "share_of_its_oxygens_on_Hf": 0.67}}, "Si_O_Si_bridges": 43, "oxygens_on_one_Si": 10, "O_O_bonds": 0}, "structure_from_the_learned_potentials": {"cell_angstrom": [10.5, 10.5, 29.0], "elements": "O O O O Si O O Si Si Si O O Si O O O O Si Si O O O O O Si Si O Si O O O O O Si Si Si O Si Si Si Si O O O O O O Si O O O O O O O O O O Si Si Si O O Si O O Si O O O Si O O O O O Hf O O Hf O O O O Hf O O O O O O O Hf O Hf O Hf O O Hf O O Hf Hf Hf Hf O Hf Hf O O Hf O O Hf O O O O O O Hf Hf O Hf O O O O O Hf Hf Hf O O Hf O Hf O O Hf O O O O O O O Al O O Nb O Nb Nb Nb Nb Nb O O O O O O O O O O Al O", "tags": "10110100000110001001000101100101011111111000110110010101111011101001000121111222212212211111221112221112111221121212212121112112121222221221122211111111111111111111111111", "positions_angstrom": [[1.449, 5.424, 10.266], [8.428, 9.501, 7.166], [1.084, 2.852, 9.486], [1.649, 6.467, 13.641], [6.46, 1.243, 5.689], [6.87, 6.26, 15.1], [7.334, 5.438, 5.406], [0.918, 10.482, 6.204], [5.293, 10.36, 7.934], [8.407, 6.592, 5.865], [3.147, 2.494, 5.772], [8.482, 3.383, 13.168], [6.085, 9.019, 10.327], [2.041, 4.934, 5.743], [6.105, 4.55, 7.656], [6.341, 0.931, 7.282], [5.181, 10.132, 9.513], [0.314, 2.493, 8.016], [7.405, 8.448, 7.861], [3.049, 7.189, 9.441], [0.814, 1.424, 6.926], [8.409, 8.034, 5.034], [5.873, 8.886, 7.473], [4.747, 5.18, 9.88], [0.693, 5.272, 6.61], [5.136, 0.323, 12.286], [5.729, 1.755, 11.823], [3.574, 0.929, 5.818], [9.287, 2.164, 8.409], [5.252, 2.704, 9.379], [3.861, 0.274, 7.293], [3.685, 0.159, 11.613], [2.281, 0.068, 5.306], [0.614, 9.446, 9.039], [2.862, 7.286, 12.916], [8.775, 3.24, 11.59], [10.168, 5.859, 18.318], [1.509, 6.694, 9.296], [8.954, 1.155, 9.666], [7.793, 7.56, 14.809], [2.226, 10.006, 11.504], [7.872, 6.982, 7.357], [10.147, 10.115, 5.255], [5.003, 0.852, 5.02], [6.222, 9.7, 11.78], [0.478, 7.918, 9.567], [0.218, 3.897, 7.275], [6.391, 2.247, 10.432], [1.789, 10.114, 9.94], [9.927, 5.966, 5.839], [1.153, 6.205, 7.838], [5.335, 7.626, 10.551], [7.592, 0.254, 5.029], [2.28, 8.444, 11.969], [3.555, 4.084, 7.783], [7.336, 1.075, 9.774], [3.618, 6.23, 11.945], [7.38, 3.488, 10.789], [0.976, 3.963, 10.742], [6.264, 4.364, 6.024], [4.16, 6.556, 10.446], [9.772, 10.291, 9.402], [9.92, 4.261, 11.128], [4.898, 4.13, 8.697], [9.353, 1.776, 11.124], [6.743, 2.852, 5.575], [3.355, 4.049, 6.158], [1.786, 3.723, 12.164], [0.94, 9.397, 7.408], [4.732, 4.597, 5.469], [8.635, 9.6, 5.557], [7.428, 8.636, 9.483], [4.541, 9.472, 22.165], [8.301, 9.55, 18.424], [8.586, 4.272, 15.944], [3.344, 3.692, 20.074], [6.796, 5.098, 16.648], [7.31, 0.726, 23.925], [2.012, 9.47, 21.959], [0.77, 2.472, 23.547], [7.309, 7.728, 23.936], [5.992, 3.721, 20.07], [7.309, 4.221, 23.931], [4.866, 4.226, 23.973], [1.563, 8.828, 16.638], [4.866, 7.72, 23.976], [4.545, 2.474, 22.16], [0.89, 7.607, 20.306], [8.55, 4.44, 20.45], [5.278, 5.605, 18.28], [3.221, 1.0, 20.341], [5.971, 7.97, 19.515], [6.015, 2.473, 23.554], [9.788, 9.472, 22.168], [1.113, 0.605, 14.457], [7.572, 6.513, 17.929], [7.645, 2.552, 19.802], [4.868, 0.725, 23.976], [7.261, 5.981, 21.976], [6.013, 9.472, 23.557], [9.735, 2.466, 19.057], [0.428, 7.3, 16.098], [9.797, 0.521, 18.095], [0.764, 5.973, 23.55], [1.613, 2.599, 19.835], [1.861, 9.359, 19.831], [0.906, 0.663, 19.354], [3.426, 7.722, 22.445], [6.009, 5.973, 23.557], [0.7, 4.338, 20.368], [1.576, 3.496, 17.917], [8.674, 7.724, 22.458], [4.755, 8.065, 16.708], [7.259, 9.474, 21.972], [6.989, 5.641, 19.716], [4.544, 5.975, 22.157], [10.122, 4.226, 23.978], [7.228, 1.478, 17.983], [2.063, 7.726, 23.923], [2.923, 6.22, 18.087], [9.79, 5.976, 22.164], [3.521, 4.327, 17.576], [6.918, 9.82, 19.905], [4.39, 2.374, 18.15], [3.43, 4.224, 22.442], [9.701, 1.186, 14.192], [5.899, 1.0, 20.076], [2.016, 2.475, 21.959], [3.453, 7.98, 20.266], [2.063, 4.22, 23.916], [9.855, 3.85, 17.616], [3.431, 0.723, 22.442], [8.677, 4.225, 22.457], [10.123, 0.724, 23.976], [9.792, 2.476, 22.164], [0.768, 9.47, 23.549], [8.489, 0.66, 20.359], [8.68, 0.724, 22.454], [2.063, 0.721, 23.913], [8.722, 7.189, 20.179], [9.15, 7.742, 17.824], [2.013, 5.979, 21.963], [10.12, 7.721, 23.98], [7.265, 2.478, 21.97], [9.078, 7.134, 13.907], [7.774, 4.074, 18.253], [2.928, 9.056, 18.128], [0.367, 10.422, 16.345], [4.615, 2.343, 20.017], [0.299, 8.989, 18.344], [5.094, 0.163, 16.415], [5.774, 1.787, 16.876], [6.994, 1.912, 15.268], [4.268, 7.491, 18.53], [10.488, 6.038, 20.202], [4.893, 9.116, 15.049], [1.915, 4.153, 14.122], [8.658, 2.553, 14.875], [3.965, 7.844, 13.97], [3.006, 4.655, 15.559], [6.609, 8.674, 14.443], [1.233, 0.212, 12.546], [1.937, 2.372, 14.637], [4.902, 0.154, 13.863], [5.341, 3.717, 16.363], [2.513, 9.7, 15.122], [8.434, 8.252, 16.114], [9.661, 2.095, 16.61], [0.08, 6.514, 14.551], [0.26, 4.685, 14.712]]}, "structure_after_r2SCAN": {"cell_angstrom": [10.5, 10.5, 29.0], "elements": "O O O O Si O O Si Si Si O O Si O O O O Si Si O O O O O Si Si O Si O O O O O Si Si Si O Si Si Si Si O O O O O O Si O O O O O O O O O O Si Si Si O O Si O O Si O O O Si O O O O O Hf O O Hf O O O O Hf O O O O O O O Hf O Hf O Hf O O Hf O O Hf Hf Hf Hf O Hf Hf O O Hf O O Hf O O O O O O Hf Hf O Hf O O O O O Hf Hf Hf O O Hf O Hf O O Hf O O O O O O O Al O O Nb O Nb Nb Nb Nb Nb O O O O O O O O O O Al O", "tags": "10110100000110001001000101100101011111111000110110010101111011101001000121111222212212211111221112221112111221121212212121112112121222221221122211111111111111111111111111", "positions_angstrom": [[1.409, 5.423, 10.272], [8.428, 9.501, 7.166], [1.083, 2.844, 9.477], [1.564, 6.369, 13.553], [6.46, 1.243, 5.689], [6.792, 6.105, 15.012], [7.334, 5.438, 5.406], [0.918, 10.482, 6.204], [5.293, 10.36, 7.934], [8.407, 6.592, 5.865], [3.147, 2.494, 5.772], [8.467, 3.303, 13.149], [6.091, 9.013, 10.327], [2.041, 4.934, 5.743], [6.105, 4.55, 7.656], [6.341, 0.931, 7.282], [5.195, 10.133, 9.512], [0.314, 2.493, 8.016], [7.405, 8.448, 7.861], [3.03, 7.175, 9.428], [0.814, 1.424, 6.926], [8.409, 8.034, 5.034], [5.873, 8.886, 7.473], [4.771, 5.195, 9.864], [0.693, 5.272, 6.61], [5.124, 0.265, 12.283], [5.678, 1.714, 11.813], [3.574, 0.929, 5.818], [9.287, 2.164, 8.409], [5.228, 2.701, 9.383], [3.861, 0.274, 7.293], [3.691, 0.03, 11.594], [2.281, 0.068, 5.306], [0.597, 9.434, 9.028], [2.773, 7.205, 12.851], [8.755, 3.213, 11.569], [10.071, 5.689, 18.214], [1.486, 6.688, 9.299], [8.942, 1.143, 9.65], [7.699, 7.41, 14.697], [2.208, 9.945, 11.479], [7.872, 6.982, 7.357], [10.147, 10.115, 5.255], [5.003, 0.852, 5.02], [6.25, 9.688, 11.779], [0.45, 7.909, 9.557], [0.218, 3.897, 7.275], [6.362, 2.22, 10.433], [1.779, 10.094, 9.921], [9.927, 5.966, 5.839], [1.153, 6.205, 7.838], [5.301, 7.645, 10.557], [7.592, 0.254, 5.029], [2.182, 8.376, 11.927], [3.555, 4.084, 7.783], [7.324, 1.067, 9.768], [3.584, 6.184, 11.896], [7.347, 3.461, 10.795], [0.941, 3.952, 10.719], [6.264, 4.364, 6.024], [4.152, 6.555, 10.424], [9.759, 10.279, 9.387], [9.884, 4.25, 11.104], [4.898, 4.13, 8.697], [9.347, 1.759, 11.105], [6.743, 2.852, 5.575], [3.355, 4.049, 6.158], [1.743, 3.66, 12.128], [0.94, 9.397, 7.408], [4.732, 4.597, 5.469], [8.635, 9.6, 5.557], [7.429, 8.618, 9.484], [4.436, 9.273, 22.064], [8.2, 9.363, 18.322], [8.516, 4.096, 15.859], [3.261, 3.501, 20.003], [6.734, 4.923, 16.546], [7.204, 0.526, 23.824], [1.907, 9.271, 21.858], [0.664, 2.273, 23.446], [7.204, 7.529, 23.836], [5.909, 3.533, 19.969], [7.204, 4.022, 23.83], [4.761, 4.027, 23.872], [1.486, 8.688, 16.552], [4.761, 7.521, 23.875], [4.44, 2.275, 22.059], [0.764, 7.418, 20.224], [8.474, 4.265, 20.353], [5.192, 5.43, 18.193], [3.132, 0.818, 20.243], [5.877, 7.778, 19.434], [5.909, 2.274, 23.453], [9.683, 9.272, 22.067], [1.036, 0.512, 14.428], [7.485, 6.346, 17.817], [7.557, 2.379, 19.701], [4.762, 0.526, 23.875], [7.156, 5.782, 21.875], [5.908, 9.273, 23.456], [9.643, 2.285, 18.955], [0.349, 7.179, 15.984], [9.692, 0.346, 18.016], [0.659, 5.774, 23.449], [1.53, 2.403, 19.734], [1.746, 9.164, 19.739], [0.804, 0.476, 19.27], [3.321, 7.523, 22.344], [5.904, 5.774, 23.456], [0.604, 4.141, 20.252], [1.51, 3.31, 17.83], [8.568, 7.525, 22.357], [4.644, 7.913, 16.628], [7.154, 9.275, 21.871], [6.904, 5.473, 19.61], [4.438, 5.775, 22.056], [10.017, 4.027, 23.877], [7.166, 1.316, 17.885], [1.958, 7.527, 23.822], [2.831, 6.042, 18.02], [9.684, 5.777, 22.063], [3.456, 4.16, 17.497], [6.824, 9.633, 19.803], [4.311, 2.205, 18.069], [3.324, 4.025, 22.341], [9.599, 0.997, 14.11], [5.805, 0.805, 19.977], [1.911, 2.276, 21.858], [3.345, 7.785, 20.17], [1.958, 4.02, 23.815], [9.782, 3.678, 17.529], [3.326, 0.524, 22.341], [8.572, 4.026, 22.356], [10.018, 0.525, 23.875], [9.687, 2.277, 22.063], [0.663, 9.271, 23.448], [8.395, 0.469, 20.255], [8.575, 0.525, 22.353], [1.958, 0.521, 23.812], [8.608, 6.986, 20.09], [9.061, 7.572, 17.709], [1.908, 5.78, 21.862], [10.015, 7.522, 23.88], [7.16, 2.279, 21.869], [8.98, 6.991, 13.788], [7.693, 3.91, 18.162], [2.832, 8.894, 18.055], [0.285, 10.27, 16.281], [4.528, 2.151, 19.928], [0.205, 8.808, 18.251], [5.023, -0.014, 16.389], [5.697, 1.624, 16.797], [6.895, 1.74, 15.177], [4.172, 7.31, 18.442], [10.383, 5.835, 20.108], [4.812, 8.996, 14.987], [1.853, 4.07, 14.082], [8.572, 2.361, 14.802], [3.859, 7.748, 13.923], [2.944, 4.57, 15.511], [6.512, 8.522, 14.356], [1.237, 0.18, 12.52], [1.815, 2.29, 14.614], [4.856, 0.08, 13.856], [5.256, 3.549, 16.281], [2.444, 9.606, 15.074], [8.35, 8.089, 16.006], [9.586, 1.931, 16.517], [-0.013, 6.398, 14.44], [0.2, 4.594, 14.667]]}, "run_times": ["melt and quench of 2 cells with the learned potential PET-MAD, 64 runs (170 atoms): 2,141 to 6,332 s each on 4 vCPUs (AMD EPYC, Intel Xeon).", "r²SCAN relaxation, 128 runs (170 atoms): 119 to 1,205 s each on 16 vCPUs (AMD EPYC, Intel Xeon).", "HSE06 single point, 4 runs (170 atoms): 407 to 812 s each on 16 vCPUs (AMD EPYC)."]}